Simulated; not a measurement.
{"formula": "RbK2Mg3H9", "space_group": "R-3m", "property": "electric field gradients and quadrupole couplings", "method": {"name": "r²SCAN", "program": "dft", "known_error": "In our tests on 74 crystals, 83 quadrupole couplings of various elements lay typically 10% from the measured ones, and within 25% four times in five, though small ones can be far off."}, "notes": ["The gradients are for atoms at rest. Vzz is the tensor's principal value of largest size. A coupling is the size of eQVzz/h, for the isotope's tabulated quadrupole moment Q (Stone, IAEA, INDC(NDS)-0833, 2021). A site's number counts its element's sites in the structure's order.", "Our tests had no ²H.", "The remaining notes are on the crystal's structure and ground state.", "The gap in r²SCAN is typically 20 to 30% too narrow, by our tests."], "values": {"sites": {"Rb": {"Vzz_1e21_V_per_m2": 0.124, "asymmetry": 0.0, "isotope": "87Rb", "quadrupole_coupling_size_MHz": 0.401, "highest_NQR_line_MHz": 0.2}, "K": {"Vzz_1e21_V_per_m2": 0.68, "asymmetry": 0.0, "isotope": "39K", "quadrupole_coupling_size_MHz": 0.987, "highest_NQR_line_MHz": 0.493}, "Mg1": {"Vzz_1e21_V_per_m2": -0.91, "asymmetry": 0.0, "Vzz_axis": "along c", "isotope": "25Mg", "quadrupole_coupling_size_MHz": 4.36, "highest_NQR_line_MHz": 1.31}, "Mg2": {"Vzz_1e21_V_per_m2": -0.179, "asymmetry": 0.0, "Vzz_axis": "along c", "isotope": "25Mg", "quadrupole_coupling_size_MHz": 0.86, "highest_NQR_line_MHz": 0.258}, "H1": {"Vzz_1e21_V_per_m2": 0.62, "asymmetry": 0.1, "isotope": "2H", "quadrupole_coupling_size_MHz": 0.043, "highest_NQR_line_MHz": 0.033}, "H2": {"Vzz_1e21_V_per_m2": -0.26, "asymmetry": 0.3, "isotope": "2H", "quadrupole_coupling_size_MHz": 0.018, "highest_NQR_line_MHz": 0.015}}}, "structure": {"cell": {"a": 5.854, "c": 21.869}, "sites": [["Rb", "3a", 0, 0, 0], ["K", "6c", 0, 0, 0.2143], ["Mg", "3b", 0, 0, 0.5], ["Mg", "6c", 0, 0, 0.3789], ["H", "9e", 0.5, 0, 0], ["H", "18h", 0.1461, 0.8539, 0.5584]], "relaxed_in": "r²SCAN", "starting_structure": "a calculated one, made by putting other elements into a structure from the Materials Project or the Crystallography Open Database and relaxing it with the learned potential PET-OMat"}, "ground_state": {"method": "r²SCAN", "program": "dft", "energy_above_hull_meV_per_atom": 24, "magnetic_order": "none"}, "run_times": {"this_property": ["r²SCAN single point with electric field gradients (15 atoms, 196 k-points): 5 s on 4 vCPUs (Intel Xeon)."]}}